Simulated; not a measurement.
{"formula": "Ag2ZnSiSe4", "space_group": "I-4", "property": "surface energy and band edges", "of": {"face": "(1 0 1)", "terminations": ["Se, with Zn at 0.42 Å beneath it as cut", "Ag, with Se at 0.75 Å beneath it as cut"]}, "method": {"name": "r²SCAN on a slab", "program": "dft"}, "notes": ["The cut breaks 8.1 Ag–Se (2.64 to 2.69 Å) and 2.7 Zn–Se (2.45 Å) bonds per nm², for the two new faces together.", "The slab's two sides differ, so its energy and stress are their means, and any pair of numbers is in the order of the terminations.", "The slab is bare and stoichiometric. A learned potential (PET-OMat) chose its cut.", "The remaining notes are on the crystal's structure and ground state.", "r²SCAN puts Cu's and Ag's filled d levels too high, so such a compound's gap is typically 0.6 to 1.1 eV too narrow, and can close."], "caution": "Some of these results are doubtful; see the notes after them.", "structure": {"cell": {"a": 5.981, "c": 10.79}, "sites": [["Ag", "2a", 0, 0, 0], ["Ag", "2c", 0, 0.5, 0.25], ["Zn", "2b", 0, 0, 0.5], ["Si", "2d", 0, 0.5, 0.75], ["Se", "8g", 0.2096, 0.2645, 0.6295]], "relaxed_in": "r²SCAN", "starting_structure": "a calculated one, made by putting other elements into a structure from the Materials Project or the Crystallography Open Database and relaxing it with the learned potential PET-OMat", "slab": {"atoms": 32, "thickness_A": 20.9, "surface_cell": {"a": 5.98, "b": 6.85, "gamma": 115.9}}}, "values": {"mean_surface_energy_J_per_m2": null, "ionisation_energy_eV": null, "electron_affinity_eV": null}, "ground_state": {"method": "r²SCAN", "program": "dft", "energy_above_hull_meV_per_atom": 6, "magnetic_order": "none"}, "notes_on_the_results": {"notes": ["As cut, the slab has an electric field inside, from a polar cut or from charge that passes between its sides, and it wasn't relaxed. Another termination of this face needn't have one. Such a field tilts a slab's levels, and makes its energy depend on its thickness. So its figures are unreliable, and none is given as a value."], "on_the_method": {"known_error": "None applies, since it gives no value."}}, "run_times": {"this_property": ["The learned potential PET-OMat, first guess at the structure, which DFT may not use (8 atoms): 14 s on 4 vCPUs (AMD EPYC).", "The learned potential PET-OMat, screening and relaxations of candidate slabs, 5 runs (at most 128 atoms): from 61 s (1 face) to 5.6 min (14 faces) on 16 vCPUs, summing to 10 min.", "r²SCAN single point, 27 runs: from 24 s (48 atoms, 4 k-points, cell with vacuum) to 8.4 min (96 atoms, 28 k-points, cell with vacuum) on 16 vCPUs (AMD EPYC), summing to 48 min.", "r²SCAN single point, 9 runs: from 11 s (8 atoms, 54 k-points) to 34 s (16 atoms, 48 k-points) on 4 vCPUs (AMD EPYC), summing to 3.0 min.", "r²SCAN relaxation in a fixed cell, 4 runs (cell with vacuum): from 41 s (32 atoms, 6 k-points, 7 steps) to 97 s (80 atoms, 4 k-points, 6 steps) on 16 vCPUs (AMD EPYC), summing to 4.9 min.", "r²SCAN single point with band energies, 2 runs (cell with vacuum): 1.9 min (48 atoms, 9 k-points, bands at 20 k-points) and 3.2 min (80 atoms, 6 k-points, bands at 14 k-points) on 16 vCPUs (AMD EPYC).", "r²SCAN single point with band energies, 2 runs (8 atoms, bands at 1 k-point): 7 s (32 k-points) and 10 s (75 k-points) on 4 vCPUs (AMD EPYC).", "HSE06 single point with band energies (8 atoms, 75 k-points, bands at 2 k-points): 37 s on 16 vCPUs (AMD EPYC).", "HSE06 single point (48 atoms, 4 k-points, cell with vacuum): 64 min on 16 vCPUs (AMD EPYC).", "Together these used 36 vCPU-hours.", "These runs were for 9 cuts of its faces together."]}}